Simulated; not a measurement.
{"conductor": "Ru (hcp)", "space_group": "P6_3/mmc (194)", "shape": "a free-standing (11-20) film", "atoms_in_the_bare_cut's_repeat": "Ru34", "nominal_thickness_nm_at_r²SCAN's_lattice": 2.3, "series": ["The (11-20) films of Ru (hcp)"], "about": "The ballistic conductance counts the channels that are open along the current, with the atoms at rest. It's the most that this perfect periodic structure could pass, with ideal contacts, and isn't a resistivity: a real line conducts far less once it's longer than a mean free path, and roughness can scatter its surface's states most.", "method": "Plane-wave PAW DFT in VASP, in r²SCAN, PBEsol, RPBE and PBEsol+SOC, at 450 eV, with the datasets Ru_pv, about 15 Å of vacuum and no dipole correction. The structure is r²SCAN's, and in PBEsol and RPBE it's scaled evenly to that method's own bulk volume, without being relaxed again. PBEsol+SOC adds spin–orbit coupling to PBEsol's converged potential, without further self-consistency. The self-consistent run, which gives the work function, has a Gaussian smearing of 0.06 eV, and k-points that span 60 Å or more. In its fixed potential we took the bands and their slopes at 110 k-points in r²SCAN. Our own script then continued each level linearly across its cell of that mesh, found the chemical potential at 300 K, and averaged the number of open channels over the electrons' energies. The bulk's values are calculated likewise, along the same direction. The nominal thickness is that of a layer that holds the conductor's atoms at the bulk's mean volume for an atom. The excess energy is at 0 K, over as much of the bulk crystal as its atoms make. 1 fΩ m² is 10⁻¹⁵ Ω m², and one quantum is 77.5 µS.", "structure_found_by": "It's a flat cut through the crystal. It keeps r²SCAN's bulk lattice along its plane, in the shortest repeat. PBEsol relaxed all its atoms, both as cut and from a shaken start with no symmetry. The shaken one ended no lower, to within 10 meV, so r²SCAN then relaxed the other. Longer repeats and other packings weren't searched, so it needn't be the lowest form, and a real film might reconstruct or break up. r²SCAN's relaxation has 0.1 eV of smearing, and k-points that span 40 Å or more. With those it also tried a start with parallel moments and one with mixed signs. The cell is 0.209 eV lower with moments, so it was relaxed again with them, and the other methods start from those. Each method's final run also started from larger moments, whose state is taken, with no further relaxation, if it's over 3 meV lower. Another magnetic order may be lower still.", "tests": "Our sums gave free electrons' exact conductance within 1% in one, two and three dimensions, but they can miscount at a node or a small gap, usually upwards, unless the mesh there is very fine. Several metals' bulk conductances are within about 1% of those that a second code, our DFT code, gave by another method, and CoSi's and CuAl2's within 3%. A finer mesh moved most tested bulks' by at most about 1%. In seven films, of Cu, Ru, Mo, NiAl, MoP, CoSi and NbAs, a cutoff of 600 eV, 5 Å more vacuum, denser k-points or a finer mesh for the bands moved r²SCAN's conductance by at most 1.1%, its excess energy by 0.4% and its work function by 0.03 eV (0.7%). ", "lab_check": "The conductance hasn't been checked against measurements. The work functions missed our check, on 24 clean faces of ten elements, in films of 1.5 nm or more, against Derry, Kern and Worth's recommended values (as arXiv:1902.07811 quotes them). On average r²SCAN's were 0.28 eV (5.9%) off, PBEsol's 0.20 eV (4.2%) and RPBE's 0.41 eV (8.7%), mostly too low, where our mark was 5%. Their changes between faces were 38 to 43% off, against a mark of 35%, though about 89% had the right sign.", "doubts": ["Some of these results are doubtful; see the notes after them."], "results": {"r²SCAN": {"ballistic_conductance_along": {"[0001]": {"in_quanta_of_2e2_over_h_per_nm_of_width": 32.8, "per_area_of_the_cross_section_per_fOhm_m2": 1.1, "the_bulk's_per_fOhm_m2": 1.68, "over_the_bulk's": 0.658, "quanta_with_the_chemical_potential_shifted_by_eV": {"-0.2": 32.9, "-0.1": 33.2, "+0.1": 34.8, "+0.2": 35.9}, "percent_in_the_up_spin": 50, "conductivity_over_the_bulk's_if_all_states_had_one_lifetime": 0.454}, "[1-100]": {"in_quanta_of_2e2_over_h_per_nm_of_width": 23.7, "per_area_of_the_cross_section_per_fOhm_m2": 0.797, "the_bulk's_per_fOhm_m2": 1.41, "over_the_bulk's": 0.567, "quanta_with_the_chemical_potential_shifted_by_eV": {"-0.2": 22.5, "-0.1": 23.9, "+0.1": 25.4, "+0.2": 25.6}, "percent_in_the_up_spin": 53, "conductivity_over_the_bulk's_if_all_states_had_one_lifetime": 0.272}}, "density_of_states_at_the_chemical_potential_per_eV_and_atom_of_the_conductor": 0.881, "the_bulk's_density_of_states": 0.771, "work_function_eV": 4.37, "excess_energy_eV_per_atom": 0.262, "excess_energy_per_nominal_surface_J_m2": 3.56, "moments_in_the_atoms'_spheres_muB": {"least": -0.02, "most": 0.99, "sum": 3.86}}, "PBEsol": {"lengths_scaled_by": 0.9942, "ballistic_conductance_along": {"[0001]": {"in_quanta_of_2e2_over_h_per_nm_of_width": 34.5, "per_area_of_the_cross_section_per_fOhm_m2": 1.17, "the_bulk's_per_fOhm_m2": 1.69, "over_the_bulk's": 0.689, "quanta_with_the_chemical_potential_shifted_by_eV": {"-0.2": 35.0, "-0.1": 34.8, "+0.1": 34.6, "+0.2": 34.2}, "conductivity_over_the_bulk's_if_all_states_had_one_lifetime": 0.431}, "[1-100]": {"in_quanta_of_2e2_over_h_per_nm_of_width": 26.1, "per_area_of_the_cross_section_per_fOhm_m2": 0.882, "the_bulk's_per_fOhm_m2": 1.42, "over_the_bulk's": 0.623, "quanta_with_the_chemical_potential_shifted_by_eV": {"-0.2": 22.4, "-0.1": 24.4, "+0.1": 24.6, "+0.2": 24.2}, "conductivity_over_the_bulk's_if_all_states_had_one_lifetime": 0.297}}, "density_of_states_at_the_chemical_potential_per_eV_and_atom_of_the_conductor": 0.999, "the_bulk's_density_of_states": 0.777, "work_function_eV": 4.52, "excess_energy_eV_per_atom": 0.282, "excess_energy_per_nominal_surface_J_m2": 3.88, "moments_in_the_atoms'_spheres_muB": "none"}, "RPBE": {"lengths_scaled_by": 1.0099, "ballistic_conductance_along": {"[0001]": {"in_quanta_of_2e2_over_h_per_nm_of_width": 33.7, "per_area_of_the_cross_section_per_fOhm_m2": 1.12, "the_bulk's_per_fOhm_m2": 1.65, "over_the_bulk's": 0.68, "quanta_with_the_chemical_potential_shifted_by_eV": {"-0.2": 34.4, "-0.1": 33.7, "+0.1": 34.0, "+0.2": 34.3}, "percent_in_the_up_spin": 50, "conductivity_over_the_bulk's_if_all_states_had_one_lifetime": 0.44}, "[1-100]": {"in_quanta_of_2e2_over_h_per_nm_of_width": 24.5, "per_area_of_the_cross_section_per_fOhm_m2": 0.818, "the_bulk's_per_fOhm_m2": 1.38, "over_the_bulk's": 0.591, "quanta_with_the_chemical_potential_shifted_by_eV": {"-0.2": 21.3, "-0.1": 23.1, "+0.1": 24.1, "+0.2": 25.5}, "percent_in_the_up_spin": 50, "conductivity_over_the_bulk's_if_all_states_had_one_lifetime": 0.283}}, "density_of_states_at_the_chemical_potential_per_eV_and_atom_of_the_conductor": 1.04, "the_bulk's_density_of_states": 0.845, "work_function_eV": 4.23, "excess_energy_eV_per_atom": 0.234, "excess_energy_per_nominal_surface_J_m2": 3.12, "moments_in_the_atoms'_spheres_muB": {"least": -0.01, "most": 0.48, "sum": 1.92}}, "PBEsol+SOC": {"lengths_scaled_by": 0.9942, "ballistic_conductance_along": {"[0001]": {"in_quanta_of_2e2_over_h_per_nm_of_width": 31.8, "per_area_of_the_cross_section_per_fOhm_m2": 1.08, "the_bulk's_per_fOhm_m2": 1.66, "over_the_bulk's": 0.649, "quanta_with_the_chemical_potential_shifted_by_eV": {"-0.2": 32.5, "-0.1": 32.2, "+0.1": 32.1, "+0.2": 32.0}, "conductivity_over_the_bulk's_if_all_states_had_one_lifetime": 0.39}, "[1-100]": {"in_quanta_of_2e2_over_h_per_nm_of_width": 23.4, "per_area_of_the_cross_section_per_fOhm_m2": 0.793, "the_bulk's_per_fOhm_m2": 1.41, "over_the_bulk's": 0.563, "quanta_with_the_chemical_potential_shifted_by_eV": {"-0.2": 20.8, "-0.1": 22.1, "+0.1": 22.5, "+0.2": 21.7}, "conductivity_over_the_bulk's_if_all_states_had_one_lifetime": 0.253}}, "density_of_states_at_the_chemical_potential_per_eV_and_atom_of_the_conductor": 1.01, "the_bulk's_density_of_states": 0.78}}, "agreement_on_the_conductance_per_area": {"[0001]": {"range_across_methods_as_percent_of_their_mean": 8, "it_is": "below the bulk's in every method"}, "[1-100]": {"range_across_methods_as_percent_of_their_mean": 11, "it_is": "below the bulk's in every method"}}, "inside_the_film": {"about": "In r²SCAN. The shares of the conductance along [0001] weigh each state by its projections on the atoms' spheres, which favour d orbitals.", "layers": 17, "spacings_of_the_top_layers_in_the_bulk_and_here_A": [[1.354, 1.256], [1.354, 1.343], [1.354, 1.371]], "percent_of_the_conductance_by_layer_from_the_top": [["Ru2", 7.1], ["Ru2", 5.5], ["Ru2", 5.5], ["Ru2", 5.6], ["Ru2", 5.6], ["Ru2", 5.8], ["Ru2", 5.8], ["Ru2", 6.0], ["Ru2", 6.1], ["Ru2", 6.0], ["Ru2", 5.8], ["Ru2", 5.8], ["Ru2", 5.6], ["Ru2", 5.6], ["Ru2", 5.5], ["Ru2", 5.5], ["Ru2", 7.1]]}, "structure_in_r²SCAN": {"repeat_A": [[4.2646, 0.0, 0.0], [0.0, 4.6915, 0.0]], "currents'_directions": {"[0001]": [1.0, 0.0, 0.0], "[1-100]": [0.0, 1.0, 0.0]}, "atoms_A": [["Ru", 3.198, 0.768, 7.608], ["Ru", 1.066, -0.768, 7.608], ["Ru", 3.198, 3.091, 8.864], ["Ru", 1.066, 1.601, 8.864], ["Ru", 3.198, 0.78, 10.207], ["Ru", 1.066, -0.78, 10.207], ["Ru", 3.198, 3.123, 11.578], ["Ru", 1.066, 1.568, 11.578], ["Ru", 3.198, 0.782, 12.933], ["Ru", 1.066, -0.782, 12.933], ["Ru", 3.198, 3.128, 14.284], ["Ru", 1.066, 1.564, 14.284], ["Ru", 3.198, 0.782, 15.639], ["Ru", 1.066, -0.782, 15.639], ["Ru", 3.198, 3.129, 16.997], ["Ru", 1.066, 1.562, 16.997], ["Ru", 3.198, 0.782, 18.35], ["Ru", 1.066, -0.782, 18.35], ["Ru", 3.198, 3.129, 19.703], ["Ru", 1.066, 1.562, 19.703], ["Ru", 3.198, 0.782, 21.061], ["Ru", 1.066, -0.782, 21.061], ["Ru", 3.198, 3.128, 22.416], ["Ru", 1.066, 1.564, 22.416], ["Ru", 3.198, 0.782, 23.767], ["Ru", 1.066, -0.782, 23.767], ["Ru", 3.198, 3.123, 25.122], ["Ru", 1.066, 1.568, 25.122], ["Ru", 3.198, 0.78, 26.493], ["Ru", 1.066, -0.78, 26.493], ["Ru", 3.198, 3.091, 27.836], ["Ru", 1.066, 1.601, 27.836], ["Ru", 3.198, 0.768, 29.092], ["Ru", 1.066, -0.768, 29.092]], "their_moments_muB": [1.0, 1.0, 0.0, 0.0, 0.0, 0.0, -0.02, -0.02, -0.01, -0.01, 0.01, 0.01, 0.0, 0.0, 0.0, 0.0, 0.01, 0.01, 0.0, 0.0, 0.0, 0.0, 0.01, 0.01, -0.01, -0.01, -0.02, -0.02, 0.0, 0.0, 0.0, 0.0, 1.0, 1.0]}, "notes_on_the_results": {"doubts": ["It has moments in r²SCAN, unlike the bulk in these runs. r²SCAN tends to overestimate a metal's moments, so they may be too large or spurious.", "The methods differ by over half on the largest moment, which is part of their spread."]}, "run_times": ["r²SCAN relaxation of a bulk crystal, in VASP, 2 runs (2 atoms): 24 to 67 s each on 16 vCPUs (AMD EPYC).", "r²SCAN bands of a bulk crystal, in VASP (2 atoms): 178 s on 16 vCPUs (AMD EPYC).", "PBEsol relaxation of a bulk crystal, in VASP, 2 runs (2 atoms): 9 to 29 s each on 16 vCPUs (AMD EPYC).", "PBEsol bands of a bulk crystal, in VASP (2 atoms): 74 s on 16 vCPUs (AMD EPYC).", "RPBE relaxation of a bulk crystal, in VASP, 2 runs (2 atoms): 18 to 44 s each on 16 vCPUs (AMD EPYC, Intel Xeon).", "RPBE bands of a bulk crystal, in VASP (2 atoms): 67 s on 16 vCPUs (AMD EPYC).", "PBEsol bands with spin–orbit coupling of a bulk crystal, in VASP (2 atoms): 340 s on 16 vCPUs (AMD EPYC).", "PBEsol relaxation of a film, in VASP, 2 runs (34 atoms): 1,592 to 3,149 s each on 32 vCPUs (AMD EPYC, Intel Xeon).", "r²SCAN relaxation of a film, in VASP, 2 runs (34 atoms): 3,947 to 7,688 s each on 32 vCPUs (AMD EPYC).", "single point or bands in VASP, with no result as it stopped with an error: 26,075 s on 32 vCPUs (AMD EPYC).", "r²SCAN single point of a film, in VASP, 3 runs (34 atoms): 6,921 to 58,226 s each on 32 vCPUs (AMD EPYC, Intel Xeon).", "r²SCAN bands of a film, in VASP (34 atoms): 26,943 s on 32 vCPUs (AMD EPYC).", "r²SCAN single point of a bulk crystal, in VASP (2 atoms): 169 s on 16 vCPUs (AMD EPYC).", "PBEsol bands of a film, in VASP (34 atoms): 10,323 s on 32 vCPUs (AMD EPYC).", "PBEsol single point of a film, in VASP (34 atoms): 5,969 s on 32 vCPUs (AMD EPYC).", "PBEsol single point of a bulk crystal, in VASP (2 atoms): 39 s on 16 vCPUs (Intel Xeon).", "RPBE bands of a film, in VASP (34 atoms): 8,271 s on 32 vCPUs (Intel Xeon).", "RPBE single point of a film, in VASP (34 atoms): 6,101 s on 32 vCPUs (AMD EPYC).", "RPBE single point of a bulk crystal, in VASP (2 atoms): 88 s on 16 vCPUs (AMD EPYC).", "PBEsol bands with spin–orbit coupling of a film, in VASP (34 atoms): 19,688 s on 32 vCPUs (AMD EPYC)."]}